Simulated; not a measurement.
{"material": "rutile TiO₂ with 1 V for Ti and 1 N for O in 16 formula units, in the lowest arrangement found, stress-free", "wanted": "its energy against competing phases", "series": ["rutile TiO₂ with 1 M for Ti and 1 N for O in 16 formula units, in the lowest arrangement found, stress-free: M changes", "rutile TiO₂ with n times 1 V for Ti and 1 N for O, in the lowest arrangement found, stress-free: the share changes"], "method": "Plane-wave PAW DFT in VASP 6.6.1 (a patched build, r10), at 0 K and without spin, in a neutral periodic cell, Ti₁₅VO₃₁N. It has a cutoff of 600 eV, mostly the GW potentials, a correction for Pulay stress, and 8 k-points, moved a quarter of a step off Γ. The learned potential PET-MAD relaxed all 8 distinct arrangements of the added and missing atoms. It then searched for distortions from 178 shaken starts, and PBEsol relaxed its lowest minimum. The arrangements had two searches, of which the second and longer favoured symmetric ones, and replaced the first only if PBEsol put it 3 meV per formula unit lower. Each functional relaxed the atoms and the lattice itself, and went on downhill wherever a vibration at Γ was unstable, alone or with a strain, whose stiffness was taken from the learned potential. So only distortions with this cell's period were tried. Each other phase has its own search and relaxations, in a cell and on a k-mesh of its own. The α-PbO₂-type cell had no test of its vibrations in DFT. HSE06's energies are for the r²SCAN+rVV10 structures, as PBEsol's on a fine k-mesh plus the hybrid's change from it on a coarse one.", "definitions": "A formula unit is that of the undoped host, TiO₂, with its share of any added or missing atoms. Energies have no zero-point or thermal part, and no surfaces. A cell's framework is the bonds of the cations on Ti's sites, up to 1.3 times each one's mean length. The cell counts as its phase while it keeps most of the ideal framework's bonds, gains few others, and keeps roughly its shape, so it may be tilted, distorted, or rebuilt around a dopant. Coordinations are Hoppe's effective ones.", "known_errors": ["Against measurements, where the first method is judged by marks that were set beforehand.", "The enthalpy from undoped rutile to anatase, brookite and α-PbO₂-type TiO₂, in r²SCAN+rVV10, PBEsol, the LDA and HSE06: 3 changes are off by 169%, 287%, 240% and 305% of their mean size (mark 50%); the sign is right in 0, 0, 0 and 0 of 3 (mark 100%). That misses.", "Every method here puts undoped anatase, brookite and α-PbO₂-type TiO₂ below rutile, though all three are measured to lie above it.", "In four cases, finer k-meshes moved these energies by up to 1.5 meV per formula unit (6% of that difference), and HSE06's by up to 4 meV (1% of that one).", "A doped cell is one arrangement, and not an average over them. So the arrangement, and the cell's shape, can decide the sign of a change, and of a trend with the share.", "The learned potential slightly favours polar forms. Of the first 135 cells that were searched again from another seed, two ended lower, by 1 and 4 meV per formula unit. "], "the anatase phase's energy over the rutile one's, in meV per formula unit": {"r²SCAN+rVV10": 0.2, "PBEsol": -56.1, "LDA": -29.3, "HSE06": -86.3, "methods_agree_on_the_sign": "too close to tell"}, "the α-PbO₂-type phase's energy over the rutile one's, in meV per formula unit": {"r²SCAN+rVV10": -22.8, "PBEsol": -17.0, "LDA": -25.3, "HSE06": -1.0, "methods_agree_on_the_sign": "too close to tell"}, "changes": {"from": "rutile TiO₂, stress-free", "the anatase phase's energy over the rutile one's, in meV per formula unit": {"r²SCAN+rVV10": 4.5, "PBEsol": 6.7, "LDA": 5.3, "HSE06": 5.0, "methods_agree_on_the_sign": "yes"}, "the α-PbO₂-type phase's energy over the rutile one's, in meV per formula unit": {"r²SCAN+rVV10": 3.8, "PBEsol": 5.4, "LDA": 3.2, "HSE06": 5.2, "methods_agree_on_the_sign": "yes"}}, "each_phase_in_r²SCAN+rVV10": {"rutile": {"space_group": "Cm", "a_b_c_A": [4.588, 4.588, 2.949], "volume_per_formula_unit_A3": 31.03, "mean_bond_A_and_coordination": {"Ti": [1.952, 5.9], "V": [1.821, 4.3]}, "framework's_bonds": {"ideal": 96, "lost": 0, "new": 0}, "largest_shift_from_an_ideal_site_A": 0.24, "HSE06_gap_eV": 3.18}, "anatase": {"space_group": "Pm", "a_b_c_A": [3.765, 3.797, 9.476], "volume_per_formula_unit_A3": 33.87, "mean_bond_A_and_coordination": {"Ti": [1.945, 5.9], "V": [1.828, 4.5]}, "framework's_bonds": {"ideal": 96, "lost": 0, "new": 0}, "largest_shift_from_an_ideal_site_A": 0.26, "HSE06_gap_eV": 3.28}, "α-PbO₂-type": {"space_group": "P1", "a_b_c_A": [4.528, 5.504, 4.878], "volume_per_formula_unit_A3": 30.4, "mean_bond_A_and_coordination": {"Ti": [1.941, 5.5], "V": [1.824, 4.4]}, "framework's_bonds": {"ideal": 96, "lost": 0, "new": 0}, "largest_shift_from_an_ideal_site_A": 0.13, "HSE06_gap_eV": 3.63}}, "run_times": ["a search with the learned potential PET-MAD, 3 runs (48 atoms): 157 to 277 s each on 16 vCPUs (AMD EPYC, Intel Xeon).", "a search with the learned potential PET-MAD, 3 runs (48 atoms): 218 to 445 s each on 32 vCPUs (AMD EPYC, Intel Xeon).", "PBEsol relaxation in VASP, 9 runs (48 atoms): 218 to 1,050 s each on 32 vCPUs (AMD EPYC, Intel Xeon).", "PBEsol forces on displaced atoms in VASP, 21 runs (48 atoms): 1,498 to 3,158 s each on 32 vCPUs (AMD EPYC, Intel Xeon).", "r²SCAN+rVV10 relaxation in VASP, 4 runs (48 atoms): 576 to 1,723 s each on 32 vCPUs (AMD EPYC).", "PBEsol permittivity and Born charges by perturbation theory in VASP, 3 runs (48 atoms): 2,443 to 5,931 s each on 32 vCPUs (AMD EPYC, Intel Xeon).", "r²SCAN+rVV10 forces on displaced atoms in VASP, 13 runs (48 atoms): 923 to 1,784 s each on 32 vCPUs (AMD EPYC, Intel Xeon).", "r²SCAN+rVV10 relaxation under constant forces in VASP, 5 runs (48 atoms): 1,584 to 4,484 s each on 32 vCPUs (AMD EPYC, Intel Xeon).", "r²SCAN+rVV10 levels on a fine mesh in VASP (48 atoms): 1,291 s on 32 vCPUs (Intel Xeon).", "PBEsol relaxation under constant forces in VASP, 3 runs (48 atoms): 576 to 1,237 s each on 32 vCPUs (AMD EPYC, Intel Xeon).", "PBEsol levels on a fine mesh in VASP, 4 runs (48 atoms): 920 to 1,061 s each on 32 vCPUs (AMD EPYC, Intel Xeon).", "LDA relaxation in VASP, 3 runs (48 atoms): 168 to 1,065 s each on 32 vCPUs (AMD EPYC).", "LDA forces on displaced atoms in VASP, 6 runs (48 atoms): 398 to 2,905 s each on 32 vCPUs (AMD EPYC).", "LDA permittivity and Born charges by perturbation theory in VASP (48 atoms): 3,249 s on 32 vCPUs (AMD EPYC).", "LDA relaxation under constant forces in VASP, 2 runs (48 atoms): 618 to 1,189 s each on 32 vCPUs (AMD EPYC, Intel Xeon).", "LDA levels on a fine mesh in VASP (48 atoms): 754 s on 32 vCPUs (Intel Xeon).", "HSE06 single point in VASP, 3 runs (48 atoms): 1,456 to 2,060 s each on 32 vCPUs (AMD EPYC, Intel Xeon).", "dielectric-dependent hybrid single point in VASP (48 atoms): 1,713 s on 32 vCPUs (AMD EPYC)."]}